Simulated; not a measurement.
{"formula": "NaTlCd2O4", "space_group": "I4/mmm", "property": "Bader charges", "method": {"name": "r²SCAN, with Bader's analysis of the density", "program": "our DFT code", "known_error": "In our tests on over 100 crystals, our DFT code's and VASP's mean charges of an element differed by 0.01 e in the median, and by about 0.3 e at most, in perchlorates, where our DFT code's match a calculation with all the electrons."}, "notes": ["A Bader charge is not an oxidation state: in a salt it's usually smaller, and in an alloy it also counts how the atoms share the space.", "Our own script averages the atoms' charges, and gives any maximum of the density on a bond between two like atoms of a non-metal or metalloid to those atoms.", "The values leave out spin–orbit coupling.", "The remaining notes are on the crystal's structure and ground state.", "The gap of an oxide of Zn, Cd, In or tetravalent Sn in r²SCAN is often half the real one."], "structure": {"cell": {"a": 4.733, "c": 9.324}, "sites": [["Na", "2a", 0, 0, 0], ["Tl", "2b", 0, 0, 0.5], ["Cd", "4d", 0, 0.5, 0.25], ["O", "4c", 0, 0.5, 0], ["O", "4e", 0, 0, 0.2635]], "relaxed_in": "r²SCAN", "starting_structure": "a calculated one from the Alexandria database"}, "values": {"mean_charges_e": {"Na": 0.86, "Tl": 1.5, "Cd": 1.25, "O": -1.22}, "mean_basin_volumes_Å3": {"Na": 7.5, "Tl": 15.6, "Cd": 14.3, "O": 13.2}}, "ground_state": {"method": "r²SCAN", "program": "our DFT code", "energy_above_hull_meV_per_atom": 17, "magnetic_order": "none"}, "run_times": {"this_property": ["Our DFT code, r²SCAN single point with Bader charges (8 atoms, 400 k-points): 9 s on 4 vCPUs (Intel Xeon)."]}}